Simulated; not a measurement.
{"formula": "PtAgSb6", "space_group": "C2/m", "property": "electric field gradients and quadrupole couplings", "method": {"name": "r²SCAN+rVV10", "program": "dft", "known_error": "These runs use's own PAW data, which differ from the ground state's."}, "notes": ["The gradients are for atoms at rest. Vzz is the tensor's principal value of largest size. A coupling is the size of eQVzz/h, for the isotope's tabulated quadrupole moment Q (Stone, IAEA, INDC(NDS)-0833, 2021). A site's number counts its element's sites in the structure's order.", "Spin–orbit coupling is left out, which can move the gradients at and beside Pt and Sb. In our tests it moved some heavy elements' by next to nothing, and Bi's in Bi₂Se₃ by over half.", "We haven't compared a gradient at Pt with measurement, so the known error doesn't cover it."], "caution": "Some of these results are doubtful; see the notes after them.", "values": {"sites": {"Pt": {"Vzz_1e21_V_per_m2": 2.76, "asymmetry": 0.54, "Vzz_axis": "at 88° to its shortest bond (to Sb)"}, "Ag": {"Vzz_1e21_V_per_m2": 2.53, "asymmetry": 0.16}, "Sb1": {"Vzz_1e21_V_per_m2": 11.2, "asymmetry": 0.54, "isotope": "121Sb", "quadrupole_coupling_size_MHz": 147, "highest_NQR_line_MHz": 42.0}, "Sb2": {"Vzz_1e21_V_per_m2": 8.14, "asymmetry": 0.91, "isotope": "121Sb", "quadrupole_coupling_size_MHz": 107, "highest_NQR_line_MHz": 28.7}, "Sb3": {"Vzz_1e21_V_per_m2": -8.64, "asymmetry": 0.98, "isotope": "121Sb", "quadrupole_coupling_size_MHz": 113, "highest_NQR_line_MHz": 30.1}, "Sb4": {"Vzz_1e21_V_per_m2": -10.2, "asymmetry": 0.84, "isotope": "121Sb", "quadrupole_coupling_size_MHz": 134, "highest_NQR_line_MHz": 36.5}}}, "structure": {"cell": {"a": 13.483, "b": 9.533, "c": 9.648, "beta": 134.26}, "sites": [["Pt", "4e", 0.25, 0.25, 0], ["Ag", "4f", 0.25, 0.25, 0.5], ["Sb", "4i", 0.1395, 0, 0.2917], ["Sb", "4i", 0.1607, 0, 0.0126], ["Sb", "8j", 0.0064, 0.3475, 0.8557], ["Sb", "8j", 0.15, 0.1523, 0.6591]], "relaxed_in": "r²SCAN+rVV10", "starting_structure": "a calculated one from the Alexandria database"}, "ground_state": {"method": "r²SCAN+rVV10", "program": "dft", "energy_above_hull_meV_per_atom": 120, "magnetic_order": "none"}, "notes_on_the_results": {"notes": ["By Löwdin's projections in the DFT code, Pt's d orbitals hold 8.99 electrons, and dxy + dx²−y² − (dxz + dyz)/2 − dz² is −0.04, with z along the axis of Vzz. These counts move charge from anions to cations, so they compare only between sites with like neighbours, and to about 0.03 electron. A positive imbalance makes Vzz more positive, but uneven p orbitals, which aren't counted, often outweigh it.", "The gradient at Pt is what is left of large parts that cancel.", "At Ag, Sb1, Sb2, Sb3 and Sb4, a coarser mesh of k-points may change the gradient by up to a quarter, or by 0.04 × 10²¹ V/m² where it is small.", "Where the asymmetry is near 1, Vzz's sign and axis say little."]}, "run_times": {"this_property": ["r²SCAN+rVV10 single point with electric field gradients (16 atoms, 500 k-points): 65 s on 16 vCPUs (Intel Xeon).", "r²SCAN+rVV10 single point with electric field gradients on a coarser k-mesh as a check (16 atoms, 192 k-points): 54 s on 4 vCPUs (Intel Xeon).", "r²SCAN+rVV10 single point (16 atoms, 192 k-points): 21 s on 16 vCPUs (AMD EPYC).", "Together these used 27 vCPU-minutes."]}}